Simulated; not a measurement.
{"formula": "Ag2BeSnS4", "space_group": "I-4", "property": "Mössbauer parameters", "of": {"nucleus": "119Sn"}, "method": {"name": "r²SCAN", "program": "dft", "known_error": "In our tests its isomer shifts missed 27 measured ones by 0.12 mm/s on average, and its splittings were typically a quarter off, and too large for tin(II)."}, "notes": ["The parameters are for atoms at rest. The splitting has the sign of eQVzz, for the excited nucleus's tabulated quadrupole moment Q of −132 mb (Stone, IAEA, INDC(NDS)-0833, 2021).", "The isomer shift is against CaSnO₃ or SnO₂, from the density at the nucleus by a straight line that is fitted to measured shifts. How well it ranks similar crystals hasn't been tested.", "Spin–orbit coupling is left out, which can move the gradients at and beside Sn. In our tests it moved some heavy elements' by next to nothing, and Bi's in Bi₂Se₃ by over half.", "The remaining notes are on the crystal's structure and ground state.", "r²SCAN puts Cu's and Ag's filled d levels too high, so such a compound's gap is typically 0.6 to 1.1 eV too narrow, and can close."], "structure": {"cell": {"a": 5.734, "c": 10.321}, "sites": [["Ag", "2a", 0, 0, 0], ["Ag", "2c", 0, 0.5, 0.25], ["Be", "2b", 0, 0, 0.5], ["Sn", "2d", 0, 0.5, 0.75], ["S", "8g", 0.2079, 0.2273, 0.6133]], "relaxed_in": "r²SCAN", "starting_structure": "a calculated one from the Alexandria database"}, "values": {"sites": {"Sn": {"isomer_shift_mm_per_s": 1.43, "quadrupole_splitting_mm_per_s": 0.11, "Vzz_1e21_V_per_m2": -1.33, "asymmetry": 0, "Vzz_axis": "along c"}}}, "ground_state": {"method": "r²SCAN", "program": "dft", "energy_above_hull_meV_per_atom": 2, "magnetic_order": "none"}, "notes_on_the_results": {"notes": ["By Löwdin's projections, Sn's valence shell holds 1.19 s and 1.95 p electrons, of which the p orbital along the axis of Vzz holds 0.65 electrons, and the two across it 0.65 each on average. These counts move charge from anions to cations, so they compare only between sites with like neighbours, and to about 0.03 electron. So small an imbalance says little about the gradient. In a few test crystals an s electron was worth about +3.6 mm/s of shift, and a p electron −0.4."]}, "run_times": {"this_property": ["r²SCAN single point with electric field gradients (8 atoms, 245 k-points): 15 s on 4 vCPUs (AMD EPYC).", "r²SCAN single point (8 atoms, 245 k-points): 7 s on 4 vCPUs (AMD EPYC).", "Together these used 88 vCPU-seconds."]}}